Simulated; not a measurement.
{"formula": "La3Co2Cu4", "space_group": "C2/m", "property": "Bader charges", "method": {"name": "r²SCAN, with Bader's analysis of the density", "program": "our DFT code", "known_error": "In our tests on over 100 crystals, our DFT code's and VASP's mean charges of an element differed by 0.01 e in the median, and by about 0.3 e at most, in perchlorates, where our DFT code's match a calculation with all the electrons."}, "notes": ["A Bader charge is not an oxidation state: in a salt it's usually smaller, and in an alloy it also counts how the atoms share the space.", "Our own script averages the atoms' charges, and gives any maximum of the density on a bond between two like atoms of a non-metal or metalloid to those atoms.", "Electrons between the atoms, as in an electride, count as an atom's unless the density has a maximum there.", "The remaining notes are on the crystal's structure and ground state.", "r²SCAN puts the magnetic metals Cr, Fe and Co too low in energy beside many of their compounds, so one that has been made can seem unstable, most of all where that element is among its competing phases.", "r²SCAN can give a metal moments that are too large, or that the real one lacks, and can choose the wrong order."], "values": {"mean_charges_e": {"La": 1.39, "Co": -0.67, "Cu": -0.71}, "mean_basin_volumes_Å3": {"La": 22.8, "Co": 19.6, "Cu": 19.2}}, "structure": {"cell": {"a": 10.716, "b": 4.317, "c": 8.155, "beta": 102.27}, "sites": [["La", "2a", 0, 0, 0], ["La", "4i", 0.3359, 0, 0.3403], ["Co", "4i", 0.3906, 0, 0.7228], ["Cu", "4i", 0.0576, 0, 0.3855], ["Cu", "4i", 0.279, 0, 0.9471]], "relaxed_in": "r²SCAN", "starting_structure": "a calculated one from the Alexandria database"}, "ground_state": {"method": "r²SCAN", "program": "our DFT code", "energy_above_hull_meV_per_atom": 123, "magnetic_order": "antiferromagnetic"}, "run_times": {"this_property": ["Our DFT code, r²SCAN single point with Bader charges (18 atoms, 288 k-points, spin-polarised): 3.7 min on 16 vCPUs (Intel Xeon)."]}}